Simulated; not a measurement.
{"formula": "Ag2AuNpO6", "space_group": "C2/m", "property": "relaxed structure and formation energy", "method": {"name": "r²SCAN", "program": "dft", "known_error": "On compounds of Pa to Cm in our tests, with or without rVV10, it missed over 50 measured formation enthalpies by 0.07 to 0.08 eV per atom and 147 volumes by 2.2% on average."}, "notes": ["A learned potential took the relaxation's first steps, and DFT finished it. No distortion of lower symmetry was looked for, except any that an order of spins or orbitals brings, so the crystal may be unstable against one.", "The values with spin–orbit coupling rest on a further run, with no atom moved. All the others leave it out. With Pa to Cm we haven't tested the coupling's effect on the formation energy against measurement, and it can differ much between functionals and between programs.", "The hull is built from a list of measured and predicted phases of these elements, in the same method. Most of those were relaxed by a learned potential and then loosely by DFT, which in a few left the potential's cell as it was.", "In our tests the cohesive energies of 22 transition metals missed by 0.4 eV per atom on average, and a compound carries its elements' errors in proportion.", "In our tests the cohesive energies of Th to Cm missed by up to 1 eV per atom.", "A label such as O1 counts that element's sites, in the structure's order.", "The formation energy is relative to fcc Ag, fcc Au, α-Np and O₂ molecules.", "Our list of phases has no other structure of this formula, so none was compared.", "Neptunium has no stable isotope, so this crystal is radioactive.", "Where empty 5f levels set the gap, that in r²SCAN can be far narrower than a hybrid functional's, and we haven't tested it against measurement."], "caution": "Some of these results are doubtful; see the notes after them.", "values": {"formation_energy_eV_per_atom": -1.283, "energy_above_hull_meV_per_atom": 31, "cohesive_energy_eV_per_atom": 4.34, "band_gap_eV": 0.3, "gap_is_direct": false, "least_direct_gap_eV": 0.48, "density_g_per_cm3": 8.86, "volume_Å3_per_atom": 13.98, "magnetic_order": "none", "formation_energy_with_spin_orbit_eV_per_atom": -1.327, "band_gap_with_spin_orbit_eV": 0.24, "least_direct_gap_with_spin_orbit_eV": 0.38, "dimensions_of_bonding": 3, "is_polar": false, "nearest_neighbours_Å": {"Np–O": 1.84, "Au–O": 1.98, "Ag–O": 2.25}, "neighbours": {"Ag": "5 O (1 at 2.25, 2 at 2.39 and 2 at 2.55 Å) [2 more O at 3.03 Å]", "Au": "4 O at 1.98 Å [AuO₄ square, angles 85 to 95°]", "Np": "6 O (2 at 1.84 and 4 at 2.14 Å, the nearest two 180° apart) [NpO₆ octahedron, uneven bonds]", "O1": "1 Np at 1.84 Å and 1 Ag at 2.25 Å", "O2": "1 Au at 1.98 Å, 1 Np at 2.14 Å and 2 Ag at 2.39 and 2.55 Å"}, "shortest_distances_of_other_pairs_Å": {"Ag–Au": 3.27, "Ag–Np": 3.42, "Ag–Ag": 3.63, "Au–Np": 3.78}, "lowest_mixture_of_other_formulas": [{"formula": "AgAuO2", "space_group": "P2_1/c", "share_of_atoms": 0.4, "formation_energy_eV_per_atom": -0.224, "structure_is_from": "the Materials Project"}, {"formula": "Ag2NpO4", "space_group": "C2/m", "share_of_atoms": 0.35, "formation_energy_eV_per_atom": -1.798, "structure_is_from": "Alexandria"}, {"formula": "NpO3", "space_group": "I4/mcm", "share_of_atoms": 0.2, "formation_energy_eV_per_atom": -2.971, "structure_is_by_analogy": true}, {"formula": "O2", "space_group": "C2/m", "share_of_atoms": 0.05, "formation_energy_eV_per_atom": -0.028, "structure_is_from": "the Materials Project"}], "energy_above_that_mixture_meV_per_atom": 31}, "structure": {"cell": {"a": 10.663, "b": 5.697, "c": 4.963, "beta": 111.95}, "sites": [["Ag", "4i", 0.2265, 0, 0.7032], ["Au", "2a", 0, 0, 0], ["Np", "2d", 0, 0.5, 0.5], ["O", "4i", 0.3383, 0, 0.1874], ["O", "8j", 0.0831, 0.235, 0.3104]], "relaxed_in": "r²SCAN", "before_relaxation": {"source": "a calculated one from the Alexandria database", "space_group": "C2/m", "cell": {"a": 11.092, "b": 5.749, "c": 5.055, "beta": 113.18}, "sites": [["Ag", "4i", 0.2318, 0, 0.6989], ["Au", "2a", 0, 0, 0], ["Np", "2d", 0, 0.5, 0.5], ["O", "4i", 0.3404, 0, 0.1796], ["O", "8j", 0.0811, 0.2358, 0.3175]]}}, "notes_on_the_results": {"notes": ["With a gap as narrow as this crystal's, r²SCAN can put the wrong valley lowest, as it does in Ge.", "Through its 5 O, Ag shares edges with 2 Ag, 1 Au and 1 Np, and corners with 2 Au and 3 Np. Through its 4 O, Au shares edges with 2 Ag, and corners with 4 Ag and 4 Np. Through its 6 O, Np shares edges with 2 Ag, and corners with 6 Ag and 4 Au.", "No lower state came from starting with parallel or opposed spins.", "The band gap is indirect, from Γ to the zone-boundary point k = (0, 0, 0.5). The least direct gap lies at Γ. Here k is in the reciprocal axes of the conventional cell.", "Spin–orbit coupling changes the gap by at most a third, and on average narrows the direct gaps by under a third of the least one, so the bands are taken not to be inverted by it."]}, "run_times": {"relaxation_and_ground_state": ["The learned potential PET-OMat, first guess at the structure, which DFT may not use (10 atoms): 7 s on 4 vCPUs (AMD EPYC).", "r²SCAN single point, 11 runs (10 atoms): from 17 s (100 k-points) to 72 s (100 k-points, spin-polarised, light settings) on 4 vCPUs (Intel Xeon), summing to 7.4 min.", "r²SCAN single point, 11 runs (spin-polarised): from 18 s (20 atoms, 60 k-points, light settings) to 4.0 min (20 atoms, 64 k-points, light settings) on 16 vCPUs, summing to 21 min.", "r²SCAN relaxation (10 atoms, 135 k-points, 8 steps): 33 s on 16 vCPUs (Intel Xeon).", "r²SCAN single point with band energies (10 atoms, 160 k-points, bands at 243 k-points): 14 s on 16 vCPUs (Intel Xeon).", "r²SCAN single point with band energies (10 atoms, 160 k-points, bands at 16 k-points): 31 s on 4 vCPUs (Intel Xeon).", "r²SCAN+SOC single point with band energies, 2 runs (10 atoms, 100 k-points): 39 s (bands at 12 k-points) and 2.1 min (with a search for the band edges over many further k-points) on 16 vCPUs (Intel Xeon).", "Together these used 7.1 vCPU-hours."]}}